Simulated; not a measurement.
{"formula": "PtRh5Te8", "space_group": "F-43m", "property": "optical response and colour of a metal", "method": {"name": "r²SCAN", "program": "dft", "known_error": "In our tests on 21 metals, its reflectance near 633 nm missed the measured one by 4 percentage points in the median, but by 19 to 28 in copper, TiN and AuAl₂, and in an earlier test by 38 in VN."}, "notes": ["The spectrum is that of independent particles, without local fields or spin–orbit coupling. The free electrons' damping isn't calculated, but taken as 0.1 eV. The transitions between bands are smeared by 0.1 eV, and their lifetimes, which would smooth peaks and dips, are left out.", "A reflectance is a flat surface's at normal incidence, and the colour is that of its mirror reflection in daylight. They and ε are means over polarisations. The film is free-standing and has that mean ε, and the sunlight is AM1.5G. The sphere is far smaller than the wavelength, and a value for a range is a mean over photon energy. The dip is the lowest clear local minimum from 390 to 750 nm, and its place is only rough.", "The lowest plasmon is taken as the first energy at which ε₁ rises through zero with an ε₂ under 2, or under 5 if that zero is sharp. The strongest peak of energy loss can lie far higher. Over 8 eV ε₁ often grazes zero, so the plasmon can be many eV wide, and another zero could have counted. Its energy hasn't been tested against measurement."], "structure": {"cell": {"a": 11.012}, "sites": [["Pt", "4a", 0, 0, 0], ["Rh", "4c", 0.25, 0.25, 0.25], ["Rh", "16e", 0.6247, 0.6247, 0.6247], ["Te", "16e", 0.383, 0.383, 0.383], ["Te", "16e", 0.8647, 0.8647, 0.8647]], "relaxed_in": "r²SCAN", "starting_structure": "a calculated one from the Alexandria database"}, "values": {"unscreened_plasma_energy_of_free_electrons_eV": 2.31, "lowest_plasmon_eV": 17.85, "interband_onset_eV": null, "reflectance_percent": {"450 nm": 45, "550 nm": 50, "633 nm": 52, "650 nm": 51}, "permittivity_at_633_nm": {"ε1": 3.5, "ε2": 21}, "dip_in_reflectance": {"wavelength_nm": 460, "reflectance_percent": 44}, "interband_ε2": {"0.5 eV": 67, "0.75 eV": 35, "1 eV": 19, "1.25 eV": 22, "1.5 eV": 18, "2 eV": 20, "3 eV": 15, "5 eV": 4.4}, "colour_CIELAB": {"L*": 76, "a*": 0, "b*": 4, "C*": 4}, "sunlight_absorbed_by_an_opaque_piece_percent": 48, "daylight_through_a_10_nm_film_percent": 26, "absorption_of_a_small_sphere_in_water_um2_per_um3": {"400 to 700 nm": 15, "700 to 1350 nm": 6.3}, "mean_interband_ε2_from_800_to_2500_nm": 28}, "ground_state": {"method": "r²SCAN", "program": "dft", "energy_above_hull_meV_per_atom": 9, "magnetic_order": "none"}, "notes_on_the_results": {"notes": ["The mean ε₁ first rises through zero at 1.03 eV, but with an ε₂ of 19 that is too damped to count as a plasmon. The lowest zero that is sharp, or has little loss, is the plasmon at 17.85 eV.", "Up to 8 eV, the mean ε₂ of the transitions between bands has a local peak of 8.0 at 5.5 eV. It is already over 1 at 0.3 eV, the lowest energy that is looked at, so no onset is given. A clear window, in which it stays under 1 just above the plasmon, is looked for only where the plasmon lies under 5 eV.", "Between 0.5 and 5 eV, a small sphere of it in water absorbs with its most prominent peak at 4.76 eV, where its cross-section for each volume is 74 μm² per μm³ and ε is −0.54 + 5.1i. The sphere's plasmon needs ε₁ near −3.5 and a small ε₂."]}, "run_times": {"this_property": ["r²SCAN single point with independent-particle optics (14 atoms, 6×6×6 k-mesh, 239 bands, k·p interpolation between the k-points): 3.2 min on 4 vCPUs (Intel Xeon)."]}}